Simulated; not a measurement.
{"formula": "NaF", "space_group": "Fm-3m", "property": "the electronic and static permittivities, Born charges and optical vibrations at Γ", "method": {"name": "the dielectric response, starting from the crystal as relaxed in RPBE", "program": "our DFT code", "run_in": "RPBE", "as_run": ["Our DFT code calculated the response to a field and the vibrations at Γ by perturbation theory in RPBE, for the relaxed crystal."], "by_quantity": ["birefringence: RPBE, of the electrons alone, at long wavelengths; in size", "refractive index: RPBE, of the electrons alone, at long wavelengths"], "in_general": "Perturbation theory gives the electronic permittivity and, except in most magnets, the Born charges. Where it can't take the ground state's functional, another stands in. Harmonic vibrations give the ions' part. Against measurements, r²SCAN's electronic permittivity was typically 5% off (HSE06's 2%), at worst 31% high or 66% low, and the top frequency 3%. Across 120 crystals, r²SCAN's static permittivity was typically 4% off below 20, and 21% above. Our DFT code gives the electrons' response and force constants. A repeat uses VASP. Our own scripts take slopes where runs give only forces or Berry phases, impose symmetry and sum rules, find the modes, and apply Gonze and Lee's formulas."}, "notes": ["Our DFT code calculated the response to a field and the vibrations at Γ by perturbation theory in RPBE, for the relaxed crystal."], "values": {"electronic_permittivity": 1.82, "static_permittivity": 6.5, "refractive_index": 1.348, "birefringence": 0, "lowest_optical_vibration_at_Γ_in_cm⁻¹": 197, "highest_vibration_at_Γ_without_the_longitudinal_shift_in_cm⁻¹": 197, "highest_vibration_at_Γ_with_the_longitudinal_shift_in_cm⁻¹": 371}, "structure": {"cell": {"a": 4.819}, "sites": [["Na", "4a", 0, 0, 0], ["F", "4b", 0.5, 0.5, 0.5]], "relaxed_in": "RPBE", "starting_structure": "a measured one from the Crystallography Open Database"}, "notes_on_the_results": {"notes": ["Electronic permittivity ε∞, with the ions held: 1.82. Well below the gap and above the vibrations, the mean gives a refractive index of 1.348.", "Born charges in e, as means over directions: Na +1.03, F −1.03.", "Static permittivity, with the ions free and the cell held: 6.45. The ions' part comes from the vibration at 197 cm⁻¹, whose kinetic energy is 55% F and 45% Na.", "Optical vibrations at Γ, without the longitudinal shift, in cm⁻¹: 197* (×3). Those marked * are infrared-active. With the field that a long polar wave brings, the highest frequency in any direction is 371 cm⁻¹."]}, "run_times": {"this_calculation": ["Our DFT code, RPBE DFPT Γ-point phonons, permittivity and Born charges with their ground state (2 atoms, 7×7×7 k-mesh): 2 s on 4 vCPUs (Intel Xeon)."]}}